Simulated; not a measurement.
{"formula": "Rb3PaU2As6", "space_group": "C2/m", "property": "effective masses", "method": {"name": "r²SCAN+rVV10 without spin–orbit coupling or phonons, as the bare bands' conductivity masses, averaged over each edge's carriers at 300 K", "program": "The DFT code and BoltzTraP2 26.3.1"}, "notes": ["A carrier's mass is the harmonic mean over directions.", "The distance to the next band is the least at one k-point, among the states within 0.1 eV of the edge.", "The moments are held in their order, which a real crystal may have lost at 300 K. Another order, even of nearly the same energy, can halve or double a heavy mass.", "Values are capped at 50 mₑ. A heavier mass is only rough, and the interpolation's noise can make it far too light.", "In reality an actinide's 5f bands are much changed by spin–orbit coupling and by correlation, which are left out, so the figures for any edge that is made of them are only a rough guide.", "Coordinates of k are in the reciprocal axes of the conventional cell.", "The remaining notes are on the crystal's structure and ground state.", "Few compounds of Pa have been made, so a missing competing phase is likelier than usual.", "A partly filled 5f shell has several states in r²SCAN, and a calculation can end in one that is up to 0.1 eV per atom above the lowest, with another gap and another ranking of the magnetic orders.", "The ground state's moments on uranium are the spins alone, without the orbital moments that spin–orbit coupling brings. The real moments on uranium, and their order, may be quite different, or they may vanish.", "With spin–orbit coupling a gap in r²SCAN+rVV10 is usually too narrow, so it needn't be nearer the real one than the gap without.", "r²SCAN+rVV10 can choose the wrong magnetic order, or give one to a crystal that really has none."], "caution": "Some of these results are doubtful; see the notes after them.", "values": {"electron_mass_mₑ": 19, "electron_masses_by_direction_mₑ": {"along a": 13, "along b": 13, "normal to the ab plane": "over 50"}, "electron_density_of_states_mass_mₑ": 20, "effective_density_of_conduction_states_at_300_K_per_cm3": 2.3e+21, "conduction_bottom_at": "zone-boundary point k = (0, 1, 0.5)", "distance_to_the_next_conduction_band_of_its_spin_eV": 0.0, "hole_mass_mₑ": 2.4, "hole_masses_by_direction_mₑ": {"along a": 1.7, "along b": 1.7, "normal to the ab plane": 14}, "hole_density_of_states_mass_mₑ": 7.4, "effective_density_of_valence_states_at_300_K_per_cm3": 5.1e+20, "valence_top_at": "zone-boundary point k = (0.5, 0.5, −0.5)", "distance_to_the_next_valence_band_of_its_spin_eV": 0.13}, "structure": {"cell": {"a": 7.385, "b": 12.792, "c": 8.232, "beta": 107.4}, "sites": [["Rb", "2a", 0, 0, 0], ["Rb", "4g", 0, 0.3335, 0], ["Pa", "2d", 0, 0.5, 0.5], ["U", "4h", 0, 0.1667, 0.5], ["As", "4i", 0.2251, 0, 0.68], ["As", "8j", 0.2274, 0.3326, 0.68]], "relaxed_in": "r²SCAN+rVV10", "starting_structure": "a calculated one from the Alexandria database"}, "ground_state": {"method": "r²SCAN+rVV10", "program": "dft", "energy_above_hull_meV_per_atom": 32, "magnetic_order": "antiferromagnetic"}, "notes_on_the_results": {"notes": ["The conduction band comes within 0.02 eV of its bottom at the zone-boundary point k = (0.5, 0.5, −0.5) too.", "Electrons, whose edge lies at the zone-boundary point k = (0, 1, 0.5): 12.7 mₑ along a, 12.9 along b and 570 normal to the ab plane, with a harmonic mean of 19.0. Their band comes within 0.02 eV of that edge at the zone-boundary point k = (0.5, 0.5, −0.5), where the gap counts as direct. Their density-of-states mass, with all bands and valleys, is 20.4 mₑ. At the edge's own wavevector, the next band of its spin lies 0.08 eV higher. Among the states within 0.1 eV of the edge, that vertical distance falls to zero.", "HSE06 puts the conduction bottom at zone-boundary point k = (0, 0, 0.5), so the electrons' masses may differ from these.", "The remaining notes are on the crystal's structure and ground state.", "At its size, the gap in r²SCAN+rVV10 is typically 20 to 40% too narrow, by our tests, and can be under half the real one."], "on_the_method": {"known_error": "We have no test on magnets or on bands as narrow as its electrons', whose masses depend strongly on the functional, and whose real carriers often hop as small polarons."}}, "run_times": {"this_property": ["r²SCAN+rVV10 single point with band energies, 6 runs (12 atoms, 5×5×5 k-mesh, spin-polarised): from 44 s (bands at 1 k-point) to 4.2 min (bands at 320 k-points) on 16 vCPUs (Intel Xeon), summing to 13 min.", "BoltzTraP2, band interpolation and Boltzmann transport (12 atoms, 20 bands, 576 irreducible k-points): 9 s on 4 vCPUs (AMD EPYC).", "Together these used 3.3 vCPU-hours."]}}